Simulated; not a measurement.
{"formula": "Sr2MgWN4", "space_group": "Pmmn", "property": "Seebeck coefficient against doping and temperature", "of": {"carriers": "holes"}, "method": {"name": "Boltzmann equation at a constant relaxation time, on r²SCAN's bands with spin–orbit coupling", "program": "The DFT code and BoltzTraP2 26.3.1", "known_error": "In our only tests with gaps over 1 eV in r²SCAN, on three oxides and TiCoSb, whose gaps reach 2.2 eV, it fell short of all 14 measured coefficients, typically by a third."}, "notes": ["BoltzTraP2 interpolated the bands from 199 k-points that symmetry leaves distinct, and misses further points near the edges by about 1 meV.", "Each mass is that of one parabolic band with as many holes and the same conductivity or Seebeck coefficient.", "The values without an axis are for grains of all orientations side by side.", "While one sign of carrier conducts, the coefficient depends on how the relaxation time changes with energy, and not on its length. The second set of values has scattering in proportion to the density of states, which in doped crystals missed measurements by more, nearly always falling short, and sometimes had the wrong sign.", "Doping only moves the Fermi level in the static crystal's bands, which is crude at 10²¹ per cm³. Phonon drag and polarons are left out, and whether the crystal can be so doped or so heated isn't calculated.", "The remaining notes are on the crystal's structure and ground state.", "The gap in r²SCAN is typically 20 to 30% too narrow, by our tests."], "caution": "Some of these results are doubtful; see the notes after them.", "structure": {"origin_choice": 2, "cell": {"a": 5.935, "b": 7.112, "c": 6.16}, "sites": [["Sr", "4e", 0.25, 0.0019, 0.238], ["Mg", "2a", 0.25, 0.25, 0.7872], ["W", "2b", 0.25, 0.75, 0.7982], ["N", "4e", 0.25, 0.5219, 0.6443], ["N", "4f", 0.5047, 0.25, 0.0143]], "relaxed_in": "r²SCAN", "starting_structure": "a calculated one from the Alexandria database"}, "values": {"net_doping_per_cm3": [1e+18, 1e+19, 1e+20, 1e+21], "seebeck_coefficient_microvolt_per_K": {"300 K": [695, 497, 306, 139], "600 K": [791, 592, 395, 204], "900 K": [829, 631, 432, 236]}, "seebeck_coefficient_with_scattering_by_density_of_states_microvolt_per_K": {"300 K": [584, 388, 205, 97], "600 K": [722, 524, 330, 158], "900 K": [783, 585, 388, 199]}, "seebeck_coefficient_by_axis_microvolt_per_K": {"a": {"300 K": [710, 513, 318, 140], "600 K": [792, 594, 396, 202], "900 K": [829, 630, 432, 235]}, "b": {"300 K": [676, 479, 288, 134], "600 K": [787, 589, 392, 205], "900 K": [830, 631, 433, 238]}, "c": {"300 K": [690, 492, 303, 145], "600 K": [792, 593, 396, 204], "900 K": [828, 630, 432, 235]}}, "conductivity_over_relaxation_time_1e18_per_ohm_m_s": {"300 K": [0.012, 0.12, 1.1, 10], "600 K": [0.01, 0.1, 1.0, 9.6], "900 K": [0.0089, 0.089, 0.89, 8.6]}, "conductivity_over_relaxation_time_by_axis_1e18_per_ohm_m_s": {"a": {"300 K": [0.016, 0.16, 1.6, 15], "600 K": [0.014, 0.14, 1.4, 14], "900 K": [0.013, 0.13, 1.3, 12]}, "b": {"300 K": [0.01, 0.1, 1.0, 8.1], "600 K": [0.0083, 0.082, 0.82, 7.7], "900 K": [0.0073, 0.073, 0.73, 7.1]}, "c": {"300 K": [0.0086, 0.086, 0.83, 7.5], "600 K": [0.0074, 0.074, 0.74, 7.1], "900 K": [0.0066, 0.066, 0.66, 6.4]}}, "fermi_level_below_the_valence_band_top_eV": {"300 K": [-0.13, -0.07, -0.01, 0.07], "600 K": [-0.34, -0.22, -0.1, 0.04], "900 K": [-0.56, -0.38, -0.2, -0.01]}, "conductivity_mass_in_electron_masses": {"300 K": [2.4, 2.4, 2.5, 2.7], "600 K": [2.8, 2.8, 2.8, 2.9], "900 K": [3.1, 3.1, 3.2, 3.3]}, "seebeck_mass_in_electron_masses": {"300 K": [4.8, 4.8, 4.9, 5.5], "600 K": [5.0, 5.0, 5.0, 4.9], "900 K": [4.5, 4.5, 4.5, 4.3]}, "highest_power_factor_over_relaxation_time_1e10_W_per_m_K2_s": {"300 K": 20, "600 K": 40, "900 K": 48}, "doping_at_that_power_factor_per_cm3": {"300 K": 1e+21, "600 K": 1e+21, "900 K": 1e+21}, "seebeck_coefficient_at_that_power_factor_microvolt_per_K": {"300 K": 139, "600 K": 204, "900 K": 236}, "gap_of_these_bands_eV": 2.08}, "ground_state": {"method": "r²SCAN", "program": "dft", "energy_above_hull_meV_per_atom": 40, "magnetic_order": "none"}, "notes_on_the_results": {"notes": ["The bands have a gap of 2.08 eV, against a gap of 2.08 eV without spin–orbit coupling.", "Within 0.3 eV of their top, the valence bands have maxima at the zone-boundary point k = (0, 0, 0.5) (one valley), at Γ (one valley, 0.02 eV lower), at the zone-boundary point k = (0, 0.5, 0.5) (one valley, shared by 2 bands, 0.05 eV lower), at a point near k = (0, 0.27, 0.5) (2 valleys, 0.16 eV lower) and further off at other points. Here k is in the reciprocal axes of the conventional cell. Valleys with a barrier of under 15 meV between them count as one.", "The highest power factor is sought among the dopings of 10¹⁷ to 10²¹ per cm³ that give the coefficient the carriers' own sign, and leave the Fermi level within 0.5 eV of the gap. At 300, 600 and 900 K it is still rising at one of those limits.", "The remaining notes are on the crystal's structure and ground state.", "The crystal's relaxation began in space group Pmn2_1 with 16 atoms in the primitive cell, and ended within 0.03 Å of the higher symmetry of space group Pmmn."]}, "run_times": {"this_property": ["r²SCAN+SOC single point with band energies, 3 runs (16 atoms, 36 k-points): from 21 s (bands at 36 k-points) to 43 s (bands at 140 k-points) on 16 vCPUs, summing to 1.7 min.", "BoltzTraP2, band interpolation and Boltzmann transport (16 atoms, 12 bands, 199 irreducible k-points): 5 s on 4 vCPUs (AMD EPYC).", "BoltzTraP2, band interpolation and search for valleys (16 atoms, 12 bands, 199 irreducible k-points): 3 s on 4 vCPUs (AMD EPYC).", "Together these used 28 vCPU-minutes."]}}